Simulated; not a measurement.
{"formula": "AgMg2InS4", "space_group": "I-42m", "property": "point defect", "of": {"defect": "Sr on Ag's site"}, "method": {"name": "r²SCAN supercell at one k-point, searched from several starting structures in PBEsol, corrected for its size, and set against HSE06's band edges", "program": "VASP 6.6.1, with our DFT code for the band edges and the permittivity, and pydefect 0.10.1 for the correction", "known_error": "Twenty donors' levels were 0.15 eV from measured ones on average, but the seven deeper than 0.1 eV were 0.4 off and the worst 1.4; formation energies were 0.5 eV off for Schottky and Frenkel pairs, nearly all in halides, and a like calculation of neutral oxygen vacancies was 0.8 eV off."}, "notes": ["Charges from +1 to −1 were calculated, in a supercell of 48 atoms whose images lie 10.8 Å apart. There, at one mean-value k-point, away from Γ, VASP relaxed eleven defect structures with PBEsol, and then, with r²SCAN, the best at each charge that the defect held. A relaxation stops, often at its first step in the second functional, once it is predicted to gain under 4 meV more in the first or 8 meV in the second, and that gain is counted. One that runs out of steps may have up to 50 meV left. The size correction (after Kumagai and Oba) uses a static permittivity of 7.4 to 7.6 by axis.", "The remaining notes are on the crystal's structure and ground state.", "r²SCAN puts Cu's and Ag's filled d levels too high, so such a compound's gap is typically 0.6 to 1.1 eV too narrow, and can close."], "caution": "Some of these results are doubtful; see the notes after them.", "values": {"host_band_gap_eV": 2.82, "stable_charges": [1, 0], "further_charges_may_be_stable": true, "transition_levels": [{"charges": "+1/0", "above_valence_band_eV": null, "below_conduction_band_eV": null}], "formation_energy_with_fermi_level_at_valence_band_top_eV": {"+1": -0.24, "0": null, "-1": 5.63}, "formation_energy_with_fermi_level_in_mid_gap_eV": 1.17, "growth_for_these_energies": {"favours_the_defect": "most", "chemical_potentials_from_elements_at_0_K_eV": {"Sr": -4.44, "Ag": 0.0}, "in_equilibrium_with": ["the phases into which the crystal would decompose, in its place", "elemental Ag", "solid AgInS₂ from the Materials Project", "solid SrIn₂S₄ from the Materials Project"]}, "unpaired_electrons": {"+1": 0, "0": 1}}, "structure": {"cell": {"a": 5.797, "c": 11.238}, "sites": [["Ag", "2a", 0, 0, 0], ["Mg", "4d", 0, 0.5, 0.25], ["In", "2b", 0, 0, 0.5], ["S", "8i", 0.2429, 0.2429, 0.3698]], "relaxed_in": "r²SCAN", "starting_structure": "a calculated one from the Alexandria database"}, "ground_state": {"method": "r²SCAN", "program": "our DFT code", "energy_above_hull_meV_per_atom": 15, "magnetic_order": "none"}, "notes_on_the_results": {"notes": ["Aligned by the mean electrostatic potential, HSE06's valence-band top lies 0.49 eV below r²SCAN's, and its conduction-band bottom 0.12 eV above r²SCAN's, whose gap is 2.21 eV with the supercell's settings. Unless it is said below, a deep level stays put while those edges move, so its depth changes by that edge's shift.", "It isn't known whether the defect can turn negative.", "At a charge of +1, it has 4 S at 2.79 Å, where Ag had 4 S at 2.57 Å. At a charge of 0 the defect has the localised electron. 36% of its orbital is on one In, with 45% in all on three S nearby. The In's 4 bonds to S, of 2.45 to 2.48 Å, lengthen by between 0.12 and 0.22 Å. The In moves 0.33 Å relative to those neighbours.", "At a charge of −1 it or the atoms near it can rearrange, but the best such structure that was found misses being stable by 0.38 eV where it comes nearest: it has 4 S at 2.78 to 2.88 Å and 1 In at 3.25 Å, where Ag had 4 S at 2.57 Å, and lies 0.3 Å off the site, and one In atom has moved 0.7 Å towards the defect's site.", "These energies put the crystal 15 meV per atom above its competing phases of other formulas, which is within the functional's error, so it is taken as level with them, which narrows the chemical potentials' range or fixes them.", "At a charge of −1 the extra electrons spread widely from each of the search's usual starting structures that settled in PBEsol, whose conduction band lies too low. So four distorted starting structures were relaxed again at a k-point where that band lies 0.51 eV higher. The lowest structure that kept those electrons localised was relaxed in r²SCAN at the usual k-point, and kept them there too.", "These further numbers aren't settled. The distortion that traps the electron costs 1.10 eV, so that its light would peak at 1.58 eV.", "At a charge of 0 the electron is loosely trapped. In our tests such ones came out up to 1.1 eV deeper than in HSE06, so that charge's energy and levels aren't settled.", "These numbers aren't settled, and are only for information. With the Fermi level at the valence-band top, the formation energy came out at 2.44 eV at a charge of 0. A localised carrier's energy is from an orbital of the distorted cell without it, and moves with its band edge from r²SCAN to HSE06. Counted from the valence-band top, the runs put the level (+1/0) at 2.68 eV.", "With the Fermi level less than 0.24 eV above the valence-band top its energy is below zero, so it would form until it had pushed the Fermi level back.", "Only the nearest neighbours are listed, so longer bonds may be left out. HSE06 often makes so wide a gap too narrow, by a few tenths of an eV or, in the widest, by over 2 eV, so levels may lie further from one edge or both than is given, and one just inside the true gap may be missed. The edges' error also passes into the formation energies of charged states, and of those with a shallow or localised carrier."]}, "run_times": {"this_property": ["Our DFT code, r²SCAN single point (8 atoms, 75 k-points): 7 s on 4 vCPUs (AMD EPYC).", "Our DFT code, HSE06 single point (8 atoms, 75 k-points): 27 s on 16 vCPUs (AMD EPYC).", "Our DFT code, r²SCAN single point with band energies (8 atoms, 5×5×5 k-mesh, bands at 4 k-points): 8 s on 4 vCPUs (AMD EPYC).", "Our DFT code, r²SCAN DFPT Γ-point phonons, permittivity and Born charges with their ground state (8 atoms, 75 k-points, further k-points of its own for the field's response): 19 s on 16 vCPUs (AMD EPYC).", "pydefect, finite-size charge corrections, 15 runs: 2 to 3 s each on 4 vCPUs (AMD EPYC), summing to 34 s.", "Its runs, timed or not, include those on the perfect crystal, and any on an element, but not those behind its hull of competing phases."]}}